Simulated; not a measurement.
{"formula": "UFe4P12", "space_group": "Im-3", "property": "surface energy and band edges", "of": {"face": "(1 1 0)", "termination": "half a plane of Fe2P2, with 2 P at 0.83 Å beneath it as cut"}, "method": {"name": "r²SCAN on a slab", "program": "dft", "known_error": "Magnets with a gap are untested, and on ten faces of other crystals ionisation energies were on average 0.8 eV too low in r²SCAN and 0.4 eV off in HSE06, and up to 1.7 and 1.1 too low."}, "notes": ["The slab was started in the crystal's magnetic order, and no other was tried at the face.", "Its f electrons can settle in other orbitals than the crystal's, which isn't checked directly. In our tests that moved a metal's surface energy by about 0.1 J/m², and made an oxide's far too high.", "The band edges given are the crystal's own.", "Broken P–P bonds may be left dangling, and a face that rebonds can have a far lower energy and other band edges.", "The surface stress is rough: in our test on one face of a metal, it went from 0.8 to 1.9 N/m with the mesh and the thickness.", "The moments are sizes, for each element's outermost atoms, however deep those lie. Each is within a sphere whose radius is about 0.4 of its atom's shortest bond, so a change in that bond at the face changes the value by that alone.", "The cut leaves half of one plane on each side, and a face that ends in a whole plane can have very different values.", "The cut breaks 14.1 Fe–P (2.22 Å) and 9.4 P–P (2.32 to 2.33 Å) bonds per nm², besides 4.7 U–Fe (3.35 Å) contacts, for the two new faces together.", "The slab's atoms weren't shaken in DFT, so any distortion that orders the orbitals at the face may have been missed. In our tests with a U on six faces whose ions have a choice of orbitals, shaking lowered two surface energies, by 12 and 23%.", "The slab is bare and stoichiometric. A learned potential (PET-OMat) chose its cut and starting positions, from which r²SCAN relaxed it, with its middle held. A reconstruction may have been missed.", "The remaining notes are on the crystal's structure and ground state.", "A partly filled 5f shell has several states in r²SCAN, and a calculation can end in one that is up to 0.1 eV per atom above the lowest, with another gap and another ranking of the magnetic orders.", "The ground state's moments on uranium are the spins alone, without the orbital moments that spin–orbit coupling brings. The real moments on uranium, and their order, may be quite different, or they may vanish.", "r²SCAN can choose the wrong magnetic order, or give one to a crystal that really has none."], "caution": "Some of these results are doubtful; see the notes after them.", "structure": {"cell": {"a": 7.746}, "sites": [["U", "2a", 0, 0, 0], ["Fe", "8c", 0.25, 0.25, 0.25], ["P", "24g", 0, 0.1511, 0.35]], "relaxed_in": "r²SCAN", "starting_structure": "a calculated one from the Materials Project", "slab": {"atoms": 136, "thickness_A": 21.9, "surface_cell": {"a": 6.71, "b": 12.85, "gamma": 79.9}}}, "values": {"surface_energy_J_per_m2": 1.69, "ionisation_energy_eV": 5.01, "electron_affinity_eV": 4.63, "work_function_eV": 4.81, "gap_at_face_eV": 0.0, "tensile_surface_stress_averaged_over_directions_N_per_m": -0.7, "outer_atoms_move_out_from_slab_middle_A": {"Fe": -0.9, "P": -0.21}, "moment_within_spheres_of_topmost_atoms_μB": {"U": 1.51}, "their_moment_within_spheres_in_the_crystal_μB": {"U": 1.91}}, "ground_state": {"method": "r²SCAN", "program": "dft", "energy_above_hull_meV_per_atom": 0, "magnetic_order": "ferromagnetic", "kind_of_order_is_decided_in_this_method": false}, "notes_on_the_results": {"notes": ["Those differ slightly, which adds to the error of any difference between the runs, and can by itself fail a check.", "Relaxing forms new Fe–P bonds of 2.18 Å in place of severed ones.", "It moves P atoms by up to 1.6 Å, so the values are of a face that has rearranged, and may no longer end as it was cut.", "The surface energy isn't converged with thickness, or else the two slabs' spins or orbitals are in different states: a thinner slab gives 1.83 J/m².", "The slab has no gap. That may be because its faces have states of their own, but also because its d or f electrons have filled other orbitals than in the crystal, so all its values are doubtful.", "A calculation of the band edges in HSE06 failed.", "The surface stress isn't converged with thickness: a thinner slab gives 0.3 N/m.", "The values leave out spin–orbit coupling, which takes the crystal's gap from 0.38 to 0.35 eV, and can move both band edges.", "Another cut of this face gives 1.8 J/m², as the mean of its two sides.", "Another cut of this face gives 1.82 J/m², as the mean of its two sides.", "The remaining notes are on the crystal's structure and ground state.", "In r²SCAN, a gap as narrow as this crystal's is often half the real one, or less."]}, "run_times": {"this_property": ["The learned potential PET-OMat, first guess at the structure, which DFT may not use (34 atoms): 9 s on 4 vCPUs (Intel Xeon).", "The learned potential PET-OMat, screening and relaxations of candidate slabs, 5 runs: from 8 s (at most 96 atoms) to 5.2 min (at most 96 atoms, 2 faces) on 16 vCPUs, summing to 12 min.", "r²SCAN single point, 29 runs (spin-polarised): from 20 s (34 atoms, 81 k-points) to 43 min (170 atoms, 16 k-points, cell with vacuum) on 16 vCPUs, summing to 3.5 h.", "r²SCAN single point, 7 runs (spin-polarised, cell with vacuum): from 7.7 min (170 atoms, 25 k-points) to 53 min (170 atoms, 49 k-points) on 32 vCPUs, summing to 3.6 h.", "r²SCAN relaxation in a fixed cell, 12 runs (spin-polarised, cell with vacuum): from 74 s (34 atoms, 16 k-points, 6 steps) to 36 min (136 atoms, 8 k-points, 21 steps) on 16 vCPUs, summing to 2.0 h.", "r²SCAN relaxation in a fixed cell, 3 runs (spin-polarised, cell with vacuum): from 9.8 min (136 atoms, 18 k-points, 7 steps) to 66 min (170 atoms, 15 k-points, 9 steps) on 32 vCPUs, summing to 1.8 h.", "r²SCAN relaxation in a fixed cell (102 atoms, 16 k-points, spin-polarised, cell with vacuum, 4 steps): 53 min on 32 vCPUs (AMD EPYC).", "r²SCAN single point (102 atoms, 25 k-points, spin-polarised, cell with vacuum): 68 min on 32 vCPUs (Intel Xeon).", "r²SCAN relaxation in a fixed cell, with its SCF unconverged, 2 runs (170 atoms, 16 k-points, spin-polarised, cell with vacuum): 5.7 to 14 h each on 32 vCPUs (Intel Xeon).", "r²SCAN relaxation in a fixed cell, out of memory (170 atoms, 16 k-points, spin-polarised, cell with vacuum): 9 s on 32 vCPUs (Intel Xeon).", "HSE06 single point with band energies, 2 runs (17 atoms, 3×3×3 k-mesh, bands at 4 k-points, spin-polarised): 1.7 to 4.6 min each on 16 vCPUs (AMD EPYC).", "PBEsol+U single point, 2 runs (17 atoms, 16 k-points, spin-polarised): 14 to 17 s each on 4 vCPUs (AMD EPYC).", "PBEsol+U search for the lowest filling of the orbitals (17 atoms, 16 k-points, spin-polarised, light settings): 71 s on 4 vCPUs (AMD EPYC).", "r²SCAN single point with band energies (17 atoms, 3×3×3 k-mesh, bands at 1 k-point, spin-polarised): 20 s on 4 vCPUs (Intel Xeon).", "r²SCAN single point with band energies, 2 runs (spin-polarised): 12 s (17 atoms, 100 k-points, bands at 1 k-point) and 24 min (136 atoms, 15 k-points, bands at 17 k-points, cell with vacuum) on 16 vCPUs.", "HSE06 single point, with its SCF unconverged (34 atoms, 9 k-points, spin-polarised, cell with vacuum): 2.4 min on 16 vCPUs (AMD EPYC).", "HSE06 single point, with its SCF unconverged, 6 runs (spin-polarised, cell with vacuum): from 11 min (68 atoms, 6 k-points) to 88 min (102 atoms, 9 k-points) on 32 vCPUs, summing to 3.8 h.", "HSE06 single point (34 atoms, 9 k-points, spin-polarised, cell with vacuum): 2.3 h on 16 vCPUs (AMD EPYC).", "HSE06 single point, unfinished, 2 runs (68 atoms, 6 k-points, spin-polarised, cell with vacuum): 6.3 h each on 32 vCPUs (Intel Xeon).", "Together these used 1532 vCPU-hours.", "These runs were for 6 cuts of its faces together."]}}